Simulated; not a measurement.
{"formula": "CuAl5Se8", "space_group": "F-43m", "property": "band gap", "method": {"name": "HSE06, without phonons or spin–orbit coupling, but for the values that name the coupling", "program": "dft", "known_error": "In our tests on 80 compounds of Cu or Ag, HSE06 missed the measured gap by 0.35 eV on average, and was usually too narrow."}, "notes": ["HSE06's band edges were sought on its k-mesh, at points where the ground state's bands lie at or near their edges, and where its own levels pointed to a narrower gap. So a place that symmetry doesn't fix is usually taken from those bands, and is only rough.", "Coordinates of k are in the reciprocal axes of the conventional cell."], "caution": "The crystal's structure or ground state is in some doubt; see the notes after the results.", "structure": {"cell": {"a": 10.544}, "sites": [["Cu", "4a", 0, 0, 0], ["Al", "4c", 0.25, 0.25, 0.25], ["Al", "16e", 0.632, 0.632, 0.632], ["Se", "16e", 0.3834, 0.3834, 0.3834], ["Se", "16e", 0.8688, 0.8688, 0.8688]], "relaxed_in": "r²SCAN", "starting_structure": "a calculated one from the Materials Project"}, "values": {"band_gap_eV": 1.63, "gap_type": "indirect", "valence_top_at": "near k = (0.33, 0.33, 0)", "conduction_bottom_at": "Γ", "least_direct_gap_eV": 1.67, "least_direct_gap_at": "Γ", "band_gap_with_spin_orbit_eV": 1.62}, "ground_state": {"method": "r²SCAN", "program": "dft", "energy_above_hull_meV_per_atom": 30, "band_gap_eV": 1.13, "magnetic_order": "none"}, "notes_on_the_results": {"notes": ["At their nearest, the two edges' k-points lie 0.28 Å⁻¹ apart.", "The gap with spin–orbit coupling is HSE06's, less the 0.01 eV that the coupling takes from the gap in r²SCAN on this structure.", "The remaining notes are on the crystal's structure and ground state.", "The crystal lies 30 meV per atom above another structure of this formula, one built by analogy with a form of CuIn₅Te₈, in space group C2."]}, "run_times": {"this_property": ["HSE06 single point with band energies (14 atoms, 4×4×4 k-mesh, bands at 1 k-point): 26 s on 16 vCPUs (AMD EPYC).", "r²SCAN+SOC single point with band energies (14 atoms, 3×3×3 k-mesh, with a search for the band edges over many further k-points): 22 s on 16 vCPUs (AMD EPYC).", "Together these used 13 vCPU-minutes.", "Of these, the runs added for a study of the band edges with spin–orbit coupling (methods run: r²SCAN+SOC) used 5.9 vCPU-minutes.", "A calculation may also rest on runs that weren't added for it."]}}